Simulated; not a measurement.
{"formula": "Pb2CoWO6", "space_group": "C2/m", "property": "electric field gradients and quadrupole couplings", "method": {"name": "r²SCAN+U (U = 2.3 eV on Co and 3 eV on W)", "program": "dft", "known_error": "In our tests on 74 crystals, none a known magnet or with a U, 83 quadrupole couplings lay typically 10% from the measured ones, but small ones can be far off, and in four salts with nearly degenerate d orbitals Fe's Mössbauer splittings were mostly 1.6 to 3 times too large."}, "notes": ["The gradients are for atoms at rest. Vzz is the tensor's principal value of largest size. A coupling is the size of eQVzz/h, for the isotope's tabulated quadrupole moment Q (Stone, IAEA, INDC(NDS)-0833, 2021). A site's number counts its element's sites in the structure's order.", "Spin–orbit coupling is left out, which can move the gradients at and beside Pb and W. In our tests it moved some heavy elements' by next to nothing, and Bi's in Bi₂Se₃ by over half.", "We haven't compared a gradient at Pb and W with measurement, so the known error doesn't cover it.", "The gradients are those of the magnetic state, whose order, uneven filling of the orbitals or slight distortion can give a site a gradient or an asymmetry that the structure's symmetry forbids. Where it makes a site's atoms differ, the largest is given. An NQR line leaves out the hyperfine field of that order, which would split it.", "The remaining notes are on the crystal's structure and ground state.", "In our tests on oxides, the gap in r²SCAN with a U missed measured ones by 0.5 eV on average, and was about as often too wide as too narrow.", "r²SCAN+U can choose the wrong magnetic order, or give one to a crystal that really has none."], "caution": "The crystal's structure or ground state is in some doubt; see the notes after the results.", "values": {"sites": {"Pb": {"Vzz_1e21_V_per_m2": -5.78, "asymmetry": 0.31}, "Co": {"Vzz_1e21_V_per_m2": 9.81, "asymmetry": 0.04, "Vzz_axis": "at 54° to its shortest bond (to O)", "isotope": "59Co", "quadrupole_coupling_size_MHz": 99.6, "highest_NQR_line_MHz": 21.3}, "W": {"Vzz_1e21_V_per_m2": -6.46, "asymmetry": 0.54}, "O1": {"Vzz_1e21_V_per_m2": 1.6, "asymmetry": 0.06, "isotope": "17O", "quadrupole_coupling_size_MHz": 0.993, "highest_NQR_line_MHz": 0.298}, "O2": {"Vzz_1e21_V_per_m2": 1.64, "asymmetry": 0.69, "isotope": "17O", "quadrupole_coupling_size_MHz": 1.02, "highest_NQR_line_MHz": 0.284}}}, "structure": {"cell": {"a": 9.746, "b": 5.647, "c": 5.71, "beta": 125.49}, "sites": [["Pb", "4i", 0.25, 0, 0.7391], ["Co", "2a", 0, 0, 0], ["W", "2d", 0, 0.5, 0.5], ["O", "4i", 0.2623, 0, 0.2042], ["O", "8j", 0.034, 0.2596, 0.2976]], "relaxed_in": "r²SCAN+U (U = 2.3 eV on Co and 3 eV on W)", "starting_structure": "a calculated one from the Materials Project"}, "ground_state": {"method": "r²SCAN+U", "program": "dft", "energy_above_hull_meV_per_atom": 19, "magnetic_order": "antiferromagnetic"}, "notes_on_the_results": {"notes": ["By Löwdin's projections, Co's d orbitals hold 7.20 electrons, and dxy + dx²−y² − (dxz + dyz)/2 − dz² is +0.38, with z along the axis of Vzz. These counts move charge from anions to cations, so they compare only between sites with like neighbours, and to about 0.03 electron. A positive imbalance makes Vzz more positive, but uneven p orbitals, which aren't counted, often outweigh it.", "The remaining notes are on the crystal's structure and ground state.", "The electrons with a U may settle in several states, and this is the lowest that a search found in this cell."]}, "run_times": {"this_property": ["r²SCAN+U single point with electric field gradients (20 atoms, 192 k-points, spin-polarised): 46 s on 16 vCPUs (AMD EPYC).", "r²SCAN+U single point (20 atoms, 192 k-points, spin-polarised): 40 s on 16 vCPUs (AMD EPYC).", "Together these used 23 vCPU-minutes."]}}